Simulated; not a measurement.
{"formula": "YScSe3", "space_group": "C2/m", "property": "point defect", "of": {"defect": "Sc vacancy", "site": ["Sc", "2d", 0, 0.5, 0.5]}, "method": {"name": "r²SCAN+rVV10 supercell at one k-point, searched from several starting structures in PBEsol, corrected for its size, and set against HSE06's band edges", "program": "VASP 6.6.1, with our DFT code for the band edges and the permittivity, and pydefect 0.10.1 for the correction", "known_error": "This sort of defect wasn't checked systematically, but donors' levels deeper than 0.1 eV were 0.4 eV from measured ones on average, and anion vacancies' 0.6 eV, and localised holes were up to 0.8 eV too deep; formation energies were 0.5 eV off for Schottky and Frenkel pairs, nearly all in halides, and a like calculation of neutral oxygen vacancies was 0.8 eV off."}, "notes": ["Charges from +3 to −3 were calculated, in a supercell of 50 atoms whose images lie 11.0 Å apart. There, at one mean-value k-point, away from Γ, VASP relaxed 45 defect structures with PBEsol, and then, with r²SCAN+rVV10, the best at each charge that the defect held. A relaxation stops, often at its first step in the second functional, once it is predicted to gain under 4 meV more in the first or 8 meV in the second, and that gain is counted. One that runs out of steps may have up to 50 meV left. The size correction (after Kumagai and Oba) uses a static permittivity of 18 to 26 by axis. Of two sites it is on the one that is lowest at a charge of −3, by 0.70 eV in PBEsol. Its other charges were started only there, and on another site its levels may differ.", "At a charge of −1 or above, the vacancy's holes can bond the anions around it in many ways. So further starting structures brought those anions together, or moved one towards the empty site. The most promising new structures, if any, were also relaxed in r²SCAN+rVV10, and count where it finds them clearly lower. A still lower one isn't ruled out.", "Only the nearest neighbours are listed, so longer bonds may be left out."], "caution": "Some of these results are doubtful; see the notes after them.", "structure": {"cell": {"a": 6.822, "b": 12.063, "c": 6.68, "beta": 109.79}, "sites": [["Y", "4g", 0, 0.3318, 0], ["Sc", "2a", 0, 0, 0], ["Sc", "2d", 0, 0.5, 0.5], ["Se", "4i", 0.25, 0, 0.743], ["Se", "8j", 0.244, 0.156, 0.2535]], "relaxed_in": "r²SCAN+rVV10", "starting_structure": "a calculated one from the Alexandria database"}, "values": {"host_band_gap_eV": 1.44, "stable_charges": [1, -2, -3], "further_charges_may_be_stable": true, "transition_levels": [{"charges": "+1/-2", "above_valence_band_eV": 0.2, "below_conduction_band_eV": 1.24}, {"charges": "-2/-3", "above_valence_band_eV": 0.3, "below_conduction_band_eV": 1.14}], "formation_energy_with_fermi_level_at_valence_band_top_eV": {"+1": 2.66, "0": 3.1, "-1": 3.25, "-2": 3.27, "-3": 3.57}, "formation_energy_with_fermi_level_in_mid_gap_eV": 1.41, "growth_for_these_energies": {"favours_the_defect": "most", "chemical_potentials_from_elements_at_0_K_eV": {"Sc": -4.59}, "in_equilibrium_with": ["the phases into which the crystal would decompose, in its place", "solid Sc₂Se₃ from the Materials Project", "solid Y₂Se₃ from the Materials Project", "solid Y₈Se₁₅ (structure by analogy)"]}, "opposite_growth": {"chemical_potentials_from_elements_at_0_K_eV": {"Sc": -2.06}, "in_equilibrium_with": ["the phases into which the crystal would decompose, in its place", "solid Sc₂Se₃ from the Materials Project", "solid Sc₃Se₄ (structure by analogy)"], "adds_to_formation_energy_eV": 2.53}, "unpaired_electrons": {"+1": 0, "-2": 1, "-3": 0}, "capture_of_a_carrier": {"charge_before": 1, "captures": "electron", "zero_phonon_line_eV": 1.01, "relaxation_energy_eV": 0.7, "mean_phonon_energy_meV": 19, "huang_rhys_factor": 37.5, "classical_barrier_to_nonradiative_capture_eV": 0.03, "emission_peak_if_radiative_eV": null, "emission_width_at_300_K_eV": null}}, "ground_state": {"method": "r²SCAN+rVV10", "program": "our DFT code", "energy_above_hull_meV_per_atom": 25, "magnetic_order": "none"}, "notes_on_the_results": {"notes": ["Aligned by the mean electrostatic potential, HSE06's valence-band top lies 0.22 eV below r²SCAN+rVV10's, and its conduction-band bottom 0.23 eV above r²SCAN+rVV10's, whose gap is 0.99 eV with the supercell's settings. Unless it is said below, a deep level stays put while those edges move, so its depth changes by that edge's shift.", "The level (+1/−2) takes more than one electron at once (negative U), and there the charge 0 lies 0.23 eV higher and −1 lies 0.18 eV higher. At the level (−2/−3) the hole is localised on a pair of Se that were 3.85 Å apart, though it is at the point of spreading. Its energy is taken from the orbital that it empties, in the distorted cell with that orbital filled, since r²SCAN would spread it out, and moves with the valence-band top from r²SCAN to HSE06. In our tests holes that spread this far over their neighbours came out 0.2 to 0.3 eV too deep in a cell of the usual size. So this acceptor may really be shallow.", "At a charge of −3, its 6 nearest Se (at first 2.72 Å away) move about 0.1 Å outwards. At a charge of +1, one Se atom nearby moves 2.2 Å, into the empty site, and then has 2 Se at 2.37 to 2.43 Å. At a charge of −2 the defect has the localised hole. It is shared by two Se, which close from 3.85 to 3.51 Å and hold 41% and 18% of its orbital.", "At a charge of −1 it or the atoms near it can rearrange, but the best such structure that was found misses being stable by 0.18 eV where it comes nearest: one Se atom nearby moves 1.2 Å towards the site, and then has 1 Se at 2.42 Å and 1 Y at 2.76 Å.", "These energies put the crystal 25 meV per atom above its competing phases of other formulas, which is within the functional's error, so it is taken as level with them, which narrows the chemical potentials' range or fixes them.", "At a charge of +1 the defect can capture an electron from the conduction-band bottom, which frees 1.01 eV. The atoms then move, by 5.2 amu^½ Å in mass-weighted distance, and give 0.70 eV to phonons, so the emission peaks at 0.31 eV. Of that relaxation, 0.13 eV is the correction for the cell's size, mostly for the ions' polarisation beyond it. The motion and its forces are only those within the cell. By the forces that set off that motion, the phonons' mean energy is 19 meV, and so the Huang–Rhys factor is 37. That makes the band 0.27 eV wide at half its height in the cold, and 0.46 eV at 300 K. The two states' parabolas cross 0.03 eV up, which is the classical barrier to capture without light. Any error in HSE06's gap passes into these energies. This capture is at the level (+1/0), 0.43 eV above the valence-band top and 1.01 eV below the conduction-band bottom. That isn't among the levels above, since the state at a charge of 0 misses being stable by 0.23 eV where it comes nearest. In that state, with one unpaired electron and 63% of the atoms' spin on two Se, one Se atom nearby moves 1.9 Å towards the site, and then has 2 Se at 2.36 to 2.85 Å and 1 Y at 2.85 Å. Stiff modes rule the phonons' mean energy, so the Huang–Rhys factor is a lower bound. By these energies so much of what the capture frees goes to phonons that it would hardly give light, so its peak and width are only for information. In our tests in GaN, this method's emission peaks were 0.15 to 0.9 eV too low.", "With the Fermi level at the valence-band top, Y on Sc's site and a distant vacancy of Y together cost 0.7 eV less, so there this vacancy may turn into such a pair.", "With the Fermi level at the valence-band top, the formation energy is 3.87 eV at a charge of +3. By these runs that charge is never stable, and in a larger cell the defect may not keep it.", "With the Fermi level less than 0.25 eV below the conduction-band bottom its energy is below zero, so it would form until it had pushed the Fermi level back.", "The remaining notes are on the crystal's structure and ground state.", "At its size, the gap in r²SCAN+rVV10 is typically 20 to 40% too narrow, by our tests, and can be under half the real one."]}, "run_times": {"this_property": ["Our DFT code, r²SCAN single point, 2 runs (10 atoms): 8 s (36 k-points) and 21 s (180 k-points) on 4 vCPUs (AMD EPYC).", "Our DFT code, r²SCAN single point with band energies, 3 runs (10 atoms): from 12 s (80 k-points, bands at 4 k-points) to 25 s (36 k-points, bands at 68 k-points) on 4 vCPUs (AMD EPYC), summing to 50 s.", "Our DFT code, HSE06 single point (10 atoms, 4×4×4 k-mesh): 78 s on 16 vCPUs (AMD EPYC).", "Our DFT code, r²SCAN DFPT Γ-point phonons, permittivity and Born charges with their ground state (10 atoms, 4×4×4 k-mesh, further k-points of its own for the field's response): 65 s on 16 vCPUs (AMD EPYC).", "pydefect, finite-size charge corrections, 58 runs: 2 to 6 s each on 4 vCPUs, summing to 2.3 min.", "Its runs, timed or not, include those on the perfect crystal, and any on an element, but not those behind its hull of competing phases."]}}